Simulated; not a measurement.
{"formula": "Mg2ZnO3", "space_group": "P-3m1", "property": "core-level binding energy in X-ray photoemission", "of": {"line": "Mg 2p3/2"}, "method": {"name": "HSE06 without the valence electrons' spin–orbit coupling, with a core electron taken out of one atom in a supercell of 54 atoms, and the valence electrons relaxed (ΔSCF)", "program": "dft", "known_error": "In our tests without moments, this calculation in HSE06 missed 25 measured lines of B to Ti by 0.45 eV on average, mostly on the low side."}, "notes": ["The hole leaves the supercell charged. The DFT code adds 0.75 eV for its periodic images, with the electrons' permittivity of 3.4 to 3.5 that it gives in r²SCAN.", "Counted from the valence band's top, an energy tells as much of that top as of the atom's charge, and a spectrum that is counted from the Fermi level would lie higher.", "The energies are the calculation's own, with no measured line to set their scale. In the supercell, the DFT code's search for a lower state of the electrons was off. Satellites, vibrations and surfaces are left out.", "The remaining notes are on the crystal's structure and ground state.", "The gap in r²SCAN is typically 20 to 30% too narrow, by our tests."], "caution": "The crystal's structure or ground state is in some doubt; see the notes after the results.", "structure": {"cell": {"a": 2.991, "c": 7.307}, "sites": [["Mg", "2d", "1/3", "2/3", 0.3341], ["Zn", "1a", 0, 0, 0], ["O", "1b", 0, 0, 0.5], ["O", "2d", "1/3", "2/3", 0.8283]], "relaxed_in": "r²SCAN", "starting_structure": "a calculated one from the Materials Project"}, "values": {"binding_energy_from_the_valence_band_top_eV": 47.0, "counted_from": "the valence band's top"}, "ground_state": {"method": "r²SCAN", "program": "dft", "energy_above_hull_meV_per_atom": 34, "magnetic_order": "none"}, "notes_on_the_results": {"notes": ["The same calculation in plain r²SCAN gives 49.24 eV. Part of that difference is the core's own, and alike in all of the element's crystals.", "The remaining notes are on the crystal's structure and ground state.", "Learned potentials relaxed some other structures of this formula and put them higher, and DFT didn't calculate them, so one may still be lower."]}, "run_times": {"this_property": ["HSE06 single point (6 atoms, 72 k-points): 8 s on 16 vCPUs (AMD EPYC).", "r²SCAN DFPT permittivity and Born charges with their ground state (6 atoms, 243 k-points, further k-points of its own for the field's response): 11 s on 4 vCPUs (AMD EPYC).", "pydefect, image-charge correction: 2 s on 4 vCPUs (AMD EPYC).", "HSE06 ΔSCF core-level binding energy from a ground state and a spin-polarised core-hole run (54 atoms, 2×2×2 k-mesh): 6.1 min on 16 vCPUs (AMD EPYC).", "r²SCAN single point (6 atoms, 72 k-points): 5 s on 4 vCPUs (AMD EPYC).", "r²SCAN ΔSCF core-level binding energy from a ground state and a spin-polarised core-hole run (54 atoms, 2×2×2 k-mesh): 27 s on 16 vCPUs (AMD EPYC).", "Together these used 1.8 vCPU-hours."]}}